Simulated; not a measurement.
{"formula": "MnS2", "space_group": "Pa-3", "property": "the elastic constants, and the bulk, shear and Young's moduli", "method": {"name": "small strains, starting from the crystal as relaxed in r²SCAN", "program": "our DFT code", "run_in": "r²SCAN", "as_run": ["Our DFT code strained the relaxed crystal, in r²SCAN."], "in_general": "The cell is strained slightly along each independent direction, its atoms are relaxed, and the elastic constants are read from the stresses, in the ground state's own method and magnetic order. The moduli are Hill's means for a dense polycrystal at 0 K. They say how a perfect crystal gives at first, and nothing of when it yields or breaks. Our DFT code, VASP or ABINIT gives the forces and stresses, and our own scripts fit the constants to them. Outside our DFT code they also relax the atoms, and they correct VASP's stress for its cutoff."}, "notes": ["Our DFT code strained the relaxed crystal, in r²SCAN."], "structure": {"cell": {"a": 6.057}, "sites": [["Mn", "4a", 0, 0, 0], ["S", "8c", 0.4004, 0.4004, 0.4004]], "relaxed_in": "r²SCAN", "starting_structure": "a measured one from the Crystallography Open Database"}, "values": {"bulk_modulus_in_GPa": 66, "shear_modulus_in_GPa": 39, "Young's_modulus_in_GPa": 98}, "notes_on_the_results": {"notes": ["Elastic constants in GPa (atoms relaxed under strains of about 1%, averaged over magnetic domains): C₁₁ = 122, C₁₂ = 38.0, C₄₄ = 37.6.", "A polycrystal, by Hill's mean: bulk modulus 65.9 GPa, shear modulus 39.2 GPa, Young's modulus 98.1 GPa, Poisson's ratio 0.25."]}, "run_times": {"this_calculation": ["Our DFT code, r²SCAN relaxation in a fixed cell for the elastic constants, 7 runs (24 atoms, 48 k-points, spin-polarised): from 31 s (2 steps) to 2.2 min (5 steps) on 16 vCPUs, summing to 9.9 min."]}}